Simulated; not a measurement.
{"formula": "PdSiP", "space_group": "C2/m", "property": "orbital make-up of the electronic states", "method": {"name": "r²SCAN, with Löwdin's projections of the states", "program": "our DFT code", "known_error": "In our tests on 61 crystals, our DFT code and VASP agreed within 0.05 eV on a centre and 1 point on a share nine times in ten, but another choice of orbitals often changes a share by 10 to 60% of itself, and typically moves a centre by 0.1 eV, or by 0.3 for an early metal's d and 0.7 for a metal's p."}, "notes": ["Our DFT code projects the states on free atoms' orbitals, made orthogonal by Löwdin's method, and our own script averages over energy, so counts and shares are approximate.", "A shell's centre is the mean energy of the middle 80% of its filled states, over all its element's atoms, and its marks are the means around their 10% and 90% points. Its count includes its share of the bonds, so a formally empty shell has one too.", "Energies are from the Fermi level, and states are counted down to −12 eV, or −17 for Si 3p and P 3p. A shell may have gaps between its marks, so its centre is a mean and needn't be a level. Weight in a distant band can pull a mark far out, and the centre too.", "Densities of states are of both spins, and are converged to about 5%, except beside narrow peaks and in dips. Those at the Fermi level are averaged over about 0.1 eV, so beside a steep edge they take in its tail.", "The rest of the states lies in shells that aren't named, such as most elements' outer s, or in no orbital, as between the atoms. Most metals' empty p shells aren't projected on, so their neighbours' counts and shares take in part of that weight."], "structure": {"cell": {"a": 11.901, "b": 3.505, "c": 5.765, "beta": 118.77}, "sites": [["Pd", "4i", 0.0197, 0, 0.2598], ["Si", "4i", 0.1817, 0, 0.1393], ["P", "4i", 0.1827, 0, 0.7076]], "relaxed_in": "r²SCAN", "starting_structure": "a calculated one from the Alexandria database"}, "values": {"filled_shells": {"Pd 4d": {"electrons_per_atom": 9.3, "centre_eV": -3.33, "lower_mark_eV": -5.6, "upper_mark_eV": -1.7}, "Si 3p": {"electrons_per_atom": 2.5, "centre_eV": null, "lower_mark_eV": null, "upper_mark_eV": -1.6}, "P 3p": {"electrons_per_atom": 3.7, "centre_eV": -4.47, "lower_mark_eV": -8.3, "upper_mark_eV": -1.2}}, "states_at_the_fermi_level_per_eV_per_atom": 0.084, "mean_states_per_eV_per_atom_in_ranges_from_the_fermi_level": {"−1.5 to 0 eV": 0.32, "−0.3 to 0 eV": 0.15, "0 to 0.3 eV": 0.043, "0 to 1.5 eV": 0.19}, "shares_at_the_fermi_level_percent": {"P 3p": 42, "Pd 4d": 21, "Si 3p": 19, "the rest": 18}, "states_at_the_fermi_level_per_eV_per_atom_of_its_element": {"Pd 4d": 0.054, "Si 3p": 0.048, "P 3p": 0.11}}, "ground_state": {"method": "r²SCAN", "program": "our DFT code", "energy_above_hull_meV_per_atom": 89, "magnetic_order": "none"}, "notes_on_the_results": {"notes": ["Part of Si 3p lies far down, among the s bands, which pull its lower mark down to −11.3 eV, and can pull its centre too, which comes out at −4.90 eV, so neither is given as a value.", "Within 1.5 eV of the Fermi level the density of states, per eV and atom and averaged over about 0.1 eV, is highest (0.57) at the lower end of that range. Within 1.5 eV of the Fermi level it is lowest (0.038) at +0.20 eV."]}, "run_times": {"this_property": ["Our DFT code, r²SCAN single point with density of states (6 atoms, 847 k-points, 5,200-point k-mesh for the density of states): 17 s on 16 vCPUs (AMD EPYC)."]}}